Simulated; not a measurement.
{"formula": "PbSnAt4", "space_group": "P2/m", "property": "effective masses", "method": {"name": "r²SCAN+rVV10 without spin–orbit coupling or phonons, as the bare bands' conductivity masses, averaged over each edge's carriers at 300 K", "program": "The DFT code and BoltzTraP2 26.3.1", "known_error": "In our tests on two lead chalcogenides, of whose gaps spin–orbit coupling takes much, masses without it were about four times the measured ones or more."}, "notes": ["The layers lie in the bc plane.", "A carrier's mass is the harmonic mean over directions.", "The distance to the next band is the least at one k-point, among the states within 0.1 eV of the edge.", "Coordinates of k are in the reciprocal axes of the conventional cell.", "The remaining notes are on the crystal's structure and ground state.", "Nearly all the compounds of At from which the hull is built are copies of like elements' compounds, so a missing competing phase is likelier than usual.", "Spin–orbit coupling, left out unless a result names it, is strong in At. In our r²SCAN tests it raised four astatides' formation energies by 0.2 eV per At atom, lowered KAtF₄'s by as much, and narrowed the astatides' gaps by up to 0.9 eV.", "The ground state's two gaps alone don't show whether spin–orbit coupling has inverted the bands.", "Without spin–orbit coupling, the gap in r²SCAN+rVV10 of a compound of Pb, Bi or Po can be far wider than the real one, as it is in PbTe and Bi₂Te₃.", "With spin–orbit coupling a gap in r²SCAN+rVV10 is usually too narrow, unless the bands are inverted, so it needn't be nearer the real one than the gap without."], "caution": "Some of these results are doubtful; see the notes after them.", "structure": {"cell": {"a": 7.224, "b": 4.573, "c": 7.925, "beta": 90.04}, "sites": [["Pb", "1a", 0, 0, 0], ["Sn", "1f", 0, 0.5, 0.5], ["At", "2m", 0.2693, 0, 0.3375], ["At", "2n", 0.2729, 0.5, 0.8293]], "relaxed_in": "r²SCAN+rVV10", "starting_structure": "a guess, made by putting other elements into another crystal's structure, with its cell estimated from like compounds, by learned potentials and a fit to DFT's volumes"}, "values": {"electron_mass_mₑ": 0.23, "electron_masses_by_direction_mₑ": {"along b": 0.18, "along c": 0.18, "along a": 0.49}, "electron_mass_within_layers_mₑ": 0.18, "electron_density_of_states_mass_mₑ": 0.24, "effective_density_of_conduction_states_at_300_K_per_cm3": 2.9e+18, "conduction_bottom_at": "zone-boundary point k = (0.5, 0, 0)", "distance_to_the_next_conduction_band_eV": 0.94, "hole_mass_mₑ": 0.68, "hole_masses_by_direction_mₑ": {"at 14° from the normal to the bc plane": 0.44, "at 14° from c": 0.85, "along b": 1.0}, "hole_mass_within_layers_mₑ": 0.9, "hole_density_of_states_mass_mₑ": 0.73, "effective_density_of_valence_states_at_300_K_per_cm3": 1.6e+19, "valence_top_at": "zone-boundary point k = (0.5, 0, 0)", "distance_to_the_next_valence_band_eV": 0.7}, "ground_state": {"method": "r²SCAN+rVV10", "program": "dft", "energy_above_hull_meV_per_atom": 0, "magnetic_order": "none"}, "notes_on_the_results": {"notes": ["Spin–orbit coupling, which is left out, takes much of HSE06's gap, so the real masses may be far from these, and even several times lighter.", "Spin–orbit coupling may invert these bands, which would make these masses false."]}, "run_times": {"this_property": ["r²SCAN+rVV10 single point with band energies, 2 runs (6 atoms, 48 k-points): 24 s (bands at 70 k-points) and 31 s (bands at 83 k-points) on 4 vCPUs.", "r²SCAN+rVV10 single point with band energies, 4 runs (6 atoms, 48 k-points): from 24 s (bands at 258 k-points) to 40 s (bands at 320 k-points) on 16 vCPUs (Intel Xeon), summing to 2.0 min.", "BoltzTraP2, band interpolation and Boltzmann transport (6 atoms, 2 bands, 652 irreducible k-points): 32 s on 4 vCPUs (AMD EPYC).", "Together these used 38 vCPU-minutes."]}}